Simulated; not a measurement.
{"formula": "Nb2AlC", "space_group": "P6_3/mmc", "property": "a first look at the phonon spectrum and its stability", "method": {"name": "harmonic phonons in a learned potential, starting from the crystal as relaxed in r²SCAN", "program": "the learned potential PET-MAD", "settings": {"potential": "PET-MAD"}, "run_in": "PET-MAD", "by_quantity": ["standard entropy: PET-MAD, harmonic, on a structure that the potential relaxed and DFT didn't, at 298 K", "heat capacity: PET-MAD, harmonic, at constant volume, on a structure that the potential relaxed and DFT didn't, at 298 K", "highest phonon at Γ without LO–TO splitting: PET-MAD, harmonic, on a structure that the potential relaxed and DFT didn't"], "in_general": "The potential, and not DFT, relaxes the crystal. Force constants come from moving each atom in a supercell. A potential has no electric fields or spins, so the LO–TO splitting is missing. In PET-MAD, 14 of 217 non-magnetic crystals known at room temperature have imaginary modes, and nine in ten of the stable ones' entropies lie within 8% of measured ones (CRC Handbook; Robie and Hemingway, 1995). The potential gives the forces, and no DFT is run. Our own scripts relax the crystal, and find the force constants and frequencies at the calculated wavevectors. phonopy interpolates, and the scripts sum over its modes."}, "notes": ["Dispersion: every mode's frequency in cm⁻¹ along three lines from Γ, in the reciprocal axes of the conventional cell, up to the wave that doubles the primitive cell. A point with * is interpolated."], "structure": {"cell": {"a": 3.104, "c": 13.954}, "sites": [["Nb", "4f", "1/3", "2/3", 0.5894], ["Al", "2c", "1/3", "2/3", 0.25], ["C", "2a", 0, 0, 0]], "relaxed_in": "r²SCAN", "starting_structure": "a calculated one from the Materials Project"}, "values": {"has_no_imaginary_phonon_by_a_learned_potential": true, "lowest_optical_phonon_at_Γ_(negative_if_imaginary)_by_a_learned_potential_in_cm⁻¹": 87, "highest_phonon_at_Γ_without_the_LO_shift_by_a_learned_potential_in_cm⁻¹": 617, "lowest_phonon_among_the_waves_that_double_the_cell_(negative_if_imaginary)_by_a_learned_potential_in_cm⁻¹": 55, "most_imaginary_phonon_(negative_or_0_if_there_is_none)_by_a_learned_potential_in_cm⁻¹": 0, "top_of_the_phonon_spectrum_by_a_learned_potential_in_cm⁻¹": 630, "mean_phonon_frequency_by_a_learned_potential_in_cm⁻¹": 311, "ratio_of_the_lowest_phonon_gap's_upper_edge_to_its_lower_(1_if_there_is_no_gap)_by_a_learned_potential": 1.19, "zero-point_energy_by_a_learned_potential_in_meV_per_atom": 57.8, "vibrational_entropy_at_298_K_by_a_learned_potential_in_J/(K·mol_of_atoms)": 21.3, "harmonic_heat_capacity_at_298_K_by_a_learned_potential_in_J/(K·mol_of_atoms)": 20.3}, "notes_on_the_results": {"notes": ["Harmonic phonons in the learned potential PET-MAD, which learned r²SCAN, from moving each atom in a supercell at least 10 Å across. The potential itself relaxed the crystal, to 14.54 Å³ per atom, and every value here is for that structure, which DFT didn't relax.", "Stability: no mode is imaginary at the wavevectors that were calculated, and the interpolation finds none between them, though it can miss a weak instability to a uniform strain.", "At Γ the optical modes are at 87 (×2), 131, 146 (×2), 182 (×2), 191 (×2), 203 (×2), 221, 278, 350, 354, 573, 578, 615 (×2) and 617 (×2) cm⁻¹. The whole spectrum's top is 630 cm⁻¹.", "On the zone's boundary, where a wave doubles the cell, the lowest mode at each point is 55 cm⁻¹ at A, 161 cm⁻¹ at M and 166 cm⁻¹ at L. The softest has 85% of its kinetic energy on Nb, and moves the atoms mostly perpendicular to c.", "Branches, with each element's share of their kinetic energy: 16 from 0 to 283 cm⁻¹ (72% Nb, 26% Al); 2 from 338 to 354 cm⁻¹ (89% Al, 11% Nb); 2 from 573 to 586 cm⁻¹ (94% C); 4 from 611 to 630 cm⁻¹ (96% C). The widest gap between them spans 219 cm⁻¹. The lowest gap runs from 283 to 338 cm⁻¹, and the frequency of its upper edge is 1.19 times that of its lower edge.", "The mean frequency is 311 cm⁻¹. By element it is 208 for Nb, 244 for Al and 584 for C. At 298 K the root-mean-square displacement along one axis, averaged over all directions, is 0.053 Å for Nb, 0.081 Å for Al and 0.064 Å for C.", "The zero-point energy is 57.8 meV per atom, and the vibrational free energy, with it, is 29 meV per atom at 298 K, −64 at 600 K and −244 at 1000 K. At 298 K the entropy is 21.3 and the heat capacity at constant volume 20.3 J/(K·mol of atoms), which is 81% of 3R. These leave out anharmonicity, thermal expansion and any part of the electrons or spins.", "Along (ζ, 0, 0), ζ = 0: 0 (×3), 87 (×2), 131, 146 (×2), 182 (×2), 191 (×2), 203 (×2), 221, 278, 350, 354, 573, 578, 615 (×2), 617 (×2); ζ = 1/8*: 61, 71, 97, 100, 105, 112, 149, 180, 182, 183, 189, 193, 205, 206, 231, 276, 348, 351, 576, 578, 613, 613, 614, 615; ζ = 1/4*: 108, 116, 134, 140, 156, 158, 176, 184, 186, 191, 198, 208, 210, 228, 248, 275, 343, 343, 577, 579, 612, 613, 613, 613; ζ = 3/8*: 147, 156, 169, 171, 175, 176, 189, 190, 205, 212, 213, 218, 236, 255, 256, 280, 338, 342, 575, 577, 617, 617, 621, 623; ζ = 1/2: 161, 173, 174, 175, 181, 190, 191, 204, 207, 213, 224, 233, 248, 255, 267, 283, 338, 342, 573, 574, 620, 621, 627, 630.", "Along (ζ, ζ, 0), ζ = 0: as above; ζ = 1/6: 115, 140, 148, 159, 163, 168, 179, 192, 192, 195, 204, 211, 215, 236, 252, 275, 341, 342, 578, 580, 612, 614, 614, 614; ζ = 1/4*: 157, 170, 182, 183, 189, 193, 198, 213, 214, 219, 220, 224, 246, 258, 261, 277, 339, 341, 581, 583, 616, 618, 620, 622; ζ = 1/3: 170 (×2), 190 (×2), 203, 213, 215 (×2), 220, 221 (×2), 231, 262, 265, 270 (×2), 340 (×2), 585, 586, 619 (×2), 622 (×2); ζ = 1/2: 161, 173, 174, 175, 181, 190, 191, 204, 207, 213, 224, 233, 248, 255, 267, 283, 338, 342, 573, 574, 620, 621, 627, 630.", "Along (0, 0, ζ), ζ = 0: as above; ζ = 1/8*: 14 (×2), 21, 84 (×2), 126, 147 (×2), 180 (×2), 192 (×2), 202 (×2), 225, 277, 350, 354, 573, 577, 615 (×2), 617 (×2); ζ = 1/4*: 29 (×2), 41, 77 (×2), 115, 152 (×2), 175 (×2), 195 (×2), 202 (×2), 233, 272, 351, 354, 574, 577, 615 (×2), 617 (×2); ζ = 3/8*: 42 (×2), 62, 67 (×2), 99, 158 (×2), 170 (×2), 197 (×2), 201 (×2), 244, 264, 352, 353, 574, 576, 616 (×2), 617 (×2); ζ = 1/2: 55 (×4), 81 (×2), 164 (×4), 199 (×4), 255 (×2), 353 (×2), 575 (×2), 616 (×4)."]}, "run_times": {"this_calculation": ["The learned potential PET-MAD, relaxation, and finite-displacement phonons in a supercell (192 atoms, 48 displacements): 51 s on 4 vCPUs (AMD EPYC).", "phonopy, phonon spectrum and thermal properties from given force constants (8 atoms): 2 s on 4 vCPUs (AMD EPYC).", "phonopy, phonon dispersion from given force constants (8 atoms): 2 s on 4 vCPUs (AMD EPYC).", "Together these used 3.7 vCPU-minutes."]}}